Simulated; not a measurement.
{"formula": "Rh2NiGa", "space_group": "Fm-3m", "property": "magnetic ground state among collinear orders", "method": {"name": "r²SCAN", "program": "dft", "known_error": "On metals of V to Ni other than oxides and halides in our tests, it told rightly whether a magnet has a net moment or is an antiferromagnet in 82 of 96, made strong magnets' net moments 14% too large on average, and gave moments to 13 of 22 that have no magnetic order. Its competing phases and elements may have used any of our builds. Put on one zero, their energies agreed within 0.13 meV per atom in nine of ten, but about one magnetic run in fifty ended in another state."}, "notes": ["The moments are spins alone, and a site's is that within a sphere whose radius is about 0.4 of its atom's shortest bond.", "Moments that are too large can reverse the polarisation's sign, as they do in iron.", "In our tests r²SCAN made most magnetic metals' net moments too large, a few by over half. A weak moment can be several times too large, and even a large one may not be real."], "caution": "Some of these results are doubtful; see the notes after them.", "structure": {"cell": {"a": 5.923}, "sites": [["Rh", "8c", 0.25, 0.25, 0.25], ["Ni", "4a", 0, 0, 0], ["Ga", "4b", 0.5, 0.5, 0.5]], "relaxed_in": "r²SCAN", "starting_structure": "a calculated one from the Open Quantum Materials Database"}, "values": {"magnetic_order": "ferromagnetic", "kind_of_order_is_decided_in_this_method": true, "net_moment_μB_per_formula_unit": 2.07, "magnetisation_T": 0.47, "site_moments_μB": {"Rh": 0.56, "Ni": 1.1}, "spin_polarisation_at_fermi_level_percent": -82, "list_of_orders": [{"order": "parallel spins", "energy_meV_per_magnetic_atom": 0}, {"order": "spins opposed in 2/3 of the Ni–Ni pairs at 4.19 Å (no moment on Rh)", "energy_meV_per_magnetic_atom": 38}, {"order": "spins opposed in half of the Ni–Ni pairs at 4.19 Å (0.1 μB on Rh)", "energy_meV_per_magnetic_atom": 54}, {"order": "no moments", "energy_meV_per_magnetic_atom": 107}]}, "ground_state": {"method": "r²SCAN", "program": "dft", "energy_above_hull_meV_per_atom": 0}, "notes_on_the_results": {"notes": ["By their coarse meshes of k-points, the list's energies can be several meV off.", "The polarisation is averaged over about 0.1 eV, and is negative since it favours the minority spin.", "This is the lowest state found from eight collinear starts. The list's distances and energies, per Rh or Ni atom, are from rougher runs with fewer k-points, on the structure relaxed from parallel spins. With the two compared states relaxed and with the full k-points, the best other state lies 37 meV per Rh or Ni atom higher."]}}